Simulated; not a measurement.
{"material": "amorphous In₇₃Ga₁₈Zn₉ oxide", "family": "amorphous oxide semiconductors", "design": {"base": "In", "second": "Ga", "second_percent": 18, "third": "Zn", "third_percent": 9, "fourth": null, "fourth_percent": 0}, "nominal_atomic_percent": {"Ga": 7.33, "In": 29.74, "O": 59.27, "Zn": 3.67}, "method": "One cell of this glass, which learned potentials quenched from the melt and DFT then relaxed. One cell's values scatter about the glass's. Springs kept the hot anions from pairing. So fast a quench leaves more disorder than a real glass has, and the composition may really crystallise or unmix. VASP then calculated the cells in r²SCAN+rVV10 at one k-point, without spin. A cell counts as relaxed if no force is over 0.15 eV/Å. A learned potential proposes how the ions follow a strain or a field, and directions in which it slides are pinned. That can leave one cell's modulus a fifth too high. The moduli are Voigt's averages, an upper bound. Neighbours are counted within 1.32 times the cation's usual distance to its three nearest anions, and their means are over the cations. The mean bond length averages each kind of bond's median. The formation energy is from the elements' crystals and molecules, whose runs had their own cutoff and k-meshes, with no correction. The electrons' responses are plain r²SCAN's. ε∞ is from our DFT code, by perturbation theory on a 3×3×3 mesh, with the cells as VASP had relaxed them. The ions' part of κ is VASP's, with Born charges from a finite field at one k-point. The spectrum is VASP's, of independent electrons on a 3×3×3 mesh, with the empty bands raised by HSE06's shift. Tauc's line is fitted where α is 30,000 to 200,000 per cm, and no gap is given where it ends well below the cells' lowest transitions. The index is at 633 nm, from our DFT code's ε∞, with that spectrum's dispersion.", "check_against_measurements": {"summary": "Against measurements on dense films and bulk glasses of oxides and oxynitrides, this method's mean error, and its root-mean-square error in a change, were: density 1% low and 5% (45 cases); Young's modulus 18% low and 21% (29 cases); index 1% high and 3% (34 cases); dielectric constant κ 3% low and 37% (76 cases); Tauc gap 13% low and 23% (31 cases, and 1 with no value). Over amorphous materials of all sorts, they were 1% high and 2% for 50 bond lengths, and 1% high and 13% for 53 coordination numbers. No formation energy or thermal conductivity was compared. Those cases had ε∞ from VASP's finite field at one k-point, so the index and κ with our DFT code's ε∞ haven't been compared with measurements.", "properties": {"density": {"bar": "met", "least_change_taken_as_resolved": "12%"}, "Young's modulus": {"bar": "missed, with an error in a change of 21% (23% among films), against a bar of 11% and 64% for predicting no change", "least_change_taken_as_resolved": "26%"}, "refractive index": {"bar": "missed, with an error in a change of 4.1% among films, against a bar of 3.5% and 19% for predicting no change", "least_change_taken_as_resolved": "7%"}, "dielectric constant κ": {"bar": "missed, with an error in a change of 37% (45% among films), against a bar of 15% and 90% for predicting no change", "least_change_taken_as_resolved": "57%"}, "mean bond length": {"bar": "missed, with an error in a change of 2.7% among films, against a bar of 2% and 22% for predicting no change", "least_change_taken_as_resolved": "4%"}, "mean coordination number": {"bar": "missed, with an error in a change of 13% (15% among films), against a bar of 10% and 69% for predicting no change", "least_change_taken_as_resolved": "17%"}}}, "atoms_in_the_cell": {"Ga": 7, "In": 29, "O": 58, "Zn": 4}, "density_g_per_cm3": 6.548, "youngs_modulus_gpa": 120.718, "mean_coordination": 5.275, "mean_bond_length_angstrom": 2.112, "formation_energy_ev_per_atom": -1.813, "static_dielectric_constant": 14.34, "refractive_index": 2.152, "bulk_modulus_gpa": 114.049, "shear_modulus_gpa": 45.603, "electronic_dielectric_constant": 4.353, "hse06_gap_between_levels_at_gamma_ev": 2.155, "failures": [], "structure_from_the_learned_potential": {"cubic_cell_side_angstrom": 10.854, "positions_angstrom": {"Ga": [[6.601, 4.716, 1.084], [2.584, 5.74, 4.5], [2.66, 0.052, 4.438], [5.298, 6.405, 2.918], [6.88, 3.553, 4.005], [0.39, 3.86, 8.337], [4.851, 0.461, 7.893]], "In": [[7.984, 1.238, 7.931], [2.483, 3.132, 5.803], [3.125, 6.037, 7.767], [5.456, 0.758, 5.096], [1.758, 8.982, 7.262], [5.734, 1.757, 10.671], [5.661, 9.724, 2.254], [8.006, 9.087, 5.007], [5.381, 3.562, 8.046], [9.323, 2.592, 0.521], [9.515, 3.432, 5.254], [2.524, 7.662, 1.757], [10.711, 5.724, 2.402], [8.389, 0.634, 2.705], [8.531, 7.657, 0.497], [0.132, 10.334, 0.536], [9.564, 9.271, 8.444], [0.056, 8.714, 3.627], [4.746, 8.279, 5.298], [4.028, 2.704, 2.428], [3.001, 4.827, 0.136], [2.027, 1.117, 8.798], [6.056, 6.65, 9.542], [3.893, 9.137, 9.736], [10.617, 6.298, 6.092], [10.647, 0.478, 5.795], [8.539, 4.559, 9.114], [0.523, 6.878, 9.745], [0.987, 2.582, 2.707]], "O": [[9.724, 7.912, 5.147], [4.328, 6.294, 4.5], [3.382, 1.209, 5.705], [0.548, 2.243, 4.792], [2.463, 3.087, 1.092], [6.873, 10.589, 3.919], [3.97, 6.139, 1.665], [10.551, 3.814, 1.754], [4.996, 7.951, 8.445], [4.357, 5.26, 9.419], [2.463, 1.095, 2.928], [10.236, 5.133, 4.377], [5.362, 10.009, 6.526], [10.328, 8.725, 10.39], [1.376, 6.223, 0.755], [6.043, 1.643, 6.959], [9.292, 1.837, 6.522], [7.46, 4.211, 5.601], [4.016, 4.327, 6.751], [2.338, 7.813, 9.144], [0.438, 10.572, 7.725], [5.39, 2.508, 3.957], [2.619, 3.948, 3.809], [8.971, 0.217, 9.493], [7.657, 8.39, 9.379], [8.219, 10.016, 6.964], [0.026, 7.692, 7.702], [10.036, 3.057, 9.466], [9.754, 7.516, 2.191], [1.685, 5.338, 6.1], [8.118, 4.24, 0.33], [4.813, 0.777, 1.485], [1.494, 6.908, 3.514], [3.955, 9.06, 0.964], [9.912, 4.675, 7.288], [6.85, 5.331, 8.124], [6.731, 7.698, 6.058], [7.612, 9.506, 1.339], [9.448, 6.218, 10.023], [3.216, 10.37, 8.151], [1.302, 9.888, 5.139], [5.712, 10.665, 9.513], [8.375, 2.56, 3.6], [1.39, 2.565, 7.54], [9.588, 10.387, 4.106], [1.908, 0.156, 10.587], [10.323, 1.065, 1.651], [7.59, 1.387, 0.882], [6.629, 6.547, 0.646], [1.323, 9.396, 2.056], [6.02, 8.01, 3.39], [5.174, 3.592, 0.788], [6.518, 4.996, 2.907], [4.145, 1.955, 8.978], [7.018, 2.733, 9.148], [1.581, 5.069, 9.069], [3.031, 7.662, 6.353], [4.142, 9.91, 3.977]], "Zn": [[2.981, 0.031, 1.345], [7.484, 10.294, 10.446], [7.009, 5.879, 6.21], [6.602, 8.93, 7.719]]}}, "structure_relaxed_by_dft": {"cubic_cell_side_angstrom": 10.829, "positions_angstrom": {"Ga": [[6.591, 4.699, 1.088], [2.591, 5.738, 4.495], [2.644, 0.045, 4.431], [5.32, 6.41, 2.888], [6.848, 3.533, 4.02], [0.407, 3.854, 8.303], [4.827, 0.472, 7.863]], "In": [[7.955, 1.227, 7.912], [2.495, 3.13, 5.774], [3.136, 6.035, 7.756], [5.439, 0.757, 5.08], [1.745, 8.962, 7.241], [5.705, 1.761, 10.644], [5.646, 9.712, 2.249], [7.976, 9.06, 4.99], [5.379, 3.565, 8.022], [9.302, 2.566, 0.497], [9.496, 3.417, 5.236], [2.532, 7.644, 1.754], [10.696, 5.707, 2.387], [8.365, 0.621, 2.688], [8.515, 7.648, 0.498], [0.13, 10.308, 0.527], [9.541, 9.252, 8.423], [0.06, 8.698, 3.615], [4.74, 8.256, 5.294], [3.998, 2.703, 2.416], [2.995, 4.804, 0.13], [2.013, 1.121, 8.788], [6.036, 6.641, 9.542], [3.873, 9.135, 9.711], [10.59, 6.29, 6.07], [10.608, 0.469, 5.782], [8.527, 4.544, 9.077], [0.522, 6.857, 9.727], [0.967, 2.567, 2.691]], "O": [[9.692, 7.895, 5.133], [4.338, 6.295, 4.476], [3.379, 1.197, 5.708], [0.55, 2.228, 4.78], [2.43, 3.063, 1.066], [6.85, 10.576, 3.912], [3.965, 6.115, 1.656], [10.503, 3.8, 1.744], [4.968, 7.923, 8.427], [4.36, 5.241, 9.402], [2.455, 1.1, 2.929], [10.206, 5.122, 4.357], [5.347, 9.981, 6.503], [10.306, 8.695, 10.365], [1.375, 6.205, 0.76], [6.03, 1.651, 6.932], [9.268, 1.833, 6.516], [7.436, 4.181, 5.623], [4.03, 4.335, 6.715], [2.327, 7.807, 9.133], [0.428, 10.556, 7.717], [5.344, 2.506, 3.957], [2.621, 3.948, 3.783], [8.963, 0.225, 9.478], [7.632, 8.376, 9.368], [8.204, 10.002, 6.941], [0.017, 7.675, 7.684], [10.039, 3.036, 9.438], [9.735, 7.503, 2.19], [1.68, 5.319, 6.093], [8.096, 4.215, 0.31], [4.797, 0.776, 1.484], [1.496, 6.912, 3.51], [3.973, 9.021, 0.959], [9.885, 4.666, 7.266], [6.83, 5.329, 8.118], [6.718, 7.679, 6.06], [7.612, 9.492, 1.352], [9.419, 6.202, 10.003], [3.197, 10.355, 8.119], [1.286, 9.849, 5.136], [5.699, 10.64, 9.484], [8.343, 2.532, 3.605], [1.418, 2.561, 7.51], [9.563, 10.363, 4.088], [1.924, 0.122, 10.555], [10.308, 1.057, 1.654], [7.563, 1.377, 0.866], [6.608, 6.548, 0.682], [1.338, 9.386, 2.045], [6.051, 8.009, 3.389], [5.146, 3.589, 0.789], [6.521, 4.979, 2.915], [4.132, 1.97, 8.967], [7.008, 2.727, 9.126], [1.596, 5.062, 9.051], [3.016, 7.64, 6.329], [4.114, 9.858, 3.951]], "Zn": [[2.963, 0.002, 1.367], [7.466, 10.292, 10.436], [6.987, 5.861, 6.206], [6.58, 8.914, 7.715]]}}, "run_times": ["r²SCAN response to a field in our DFT code, 4 runs (98 to 101 atoms): 25 to 35 s each on one H100."]}